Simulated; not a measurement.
{"formula": "Pd9InSn2", "space_group": "P4/mmm", "property": "optical response and colour of a metal", "method": {"name": "r²SCAN", "program": "dft", "known_error": "In our tests on 21 metals, its reflectance near 633 nm missed the measured one by 4 percentage points in the median, but by 19 to 28 in copper, TiN and AuAl₂, and in an earlier test by 38 in VN."}, "notes": ["The spectrum is that of independent particles, without local fields or spin–orbit coupling. The free electrons' damping isn't calculated, but taken as 0.1 eV. The transitions between bands are smeared by 0.1 eV, and their lifetimes, which would smooth peaks and dips, are left out.", "A reflectance is a flat surface's at normal incidence, and the colour is that of its mirror reflection in daylight. They and ε are means over polarisations. The film is free-standing and has that mean ε, and the sunlight is AM1.5G. The sphere is far smaller than the wavelength, and a value for a range is a mean over photon energy.", "The lowest plasmon is taken as the first energy at which ε₁ rises through zero with an ε₂ under 2, or under 5 if that zero is sharp."], "structure": {"cell": {"a": 3.999, "c": 12.013}, "sites": [["Pd", "1a", 0, 0, 0], ["Pd", "2e", 0, 0.5, 0.5], ["Pd", "2g", 0, 0, 0.3346], ["Pd", "4i", 0, 0.5, 0.168], ["In", "1c", 0.5, 0.5, 0], ["Sn", "2h", 0.5, 0.5, 0.3321]], "relaxed_in": "r²SCAN", "starting_structure": "a calculated one from the Alexandria database"}, "values": {"unscreened_plasma_energy_of_free_electrons_eV": 3.73, "least_unscreened_plasma_energy_over_polarisations_eV": 3.51, "polarisation_of_plasmon_and_onset": "none, as they are those of the mean ε", "lowest_plasmon_eV": null, "interband_onset_eV": null, "reflectance_percent": {"450 nm": 62, "550 nm": 66, "633 nm": 68, "650 nm": 67}, "permittivity_at_633_nm": {"ε1": -12, "ε2": 34}, "interband_ε2": {"0.5 eV": 37, "0.75 eV": 26, "1 eV": 25, "1.25 eV": 44, "1.5 eV": 52, "2 eV": 31, "3 eV": 11, "5 eV": 5.1}, "plasmonic_quality_−ε1/ε2_at_633_nm": 0.34, "colour_CIELAB": {"L*": 85, "a*": 1, "b*": 3, "C*": 3}, "sunlight_absorbed_by_an_opaque_piece_percent": 37, "daylight_through_a_10_nm_film_percent": 17, "width_of_hyperbolic_range_eV": 0.0, "absorption_of_a_small_sphere_in_water_um2_per_um3": {"400 to 700 nm": 14, "700 to 1350 nm": 2.8}, "mean_interband_ε2_from_800_to_2500_nm": 35}, "ground_state": {"method": "r²SCAN", "program": "dft", "energy_above_hull_meV_per_atom": 12, "magnetic_order": "none"}, "notes_on_the_results": {"notes": ["The free electrons' plasma energy is 3.73 eV (3.8 across c and 3.5 along c). The mean ε₁ first rises through zero at 0.70 eV, but with an ε₂ of 30 that is too damped to count as a plasmon. The mean ε has no plasmon up to 24 eV.", "Up to 8 eV, the mean ε₂ of the transitions between bands has a local peak of 55 at 1.4 eV. It is already over 1 at 0.3 eV, the lowest energy that is looked at, so no onset is given.", "The absorption of a small sphere of it in water has no strong, clear peak between 0.5 and 5 eV, but rises to 85 μm² per μm³ by 5 eV. The sphere's plasmon needs ε₁ near −3.5 and a small ε₂.", "From 1.51 eV to 1.57 eV, ε₁ is negative for one polarisation and positive for another. But to count as hyperbolic it has to be larger in size than ε₂ in both, and no such range is 0.05 eV wide. Within that stretch it comes nearest at 1.53 eV, where ε is −1.8 + 50i across c and 2.3 + 49i along c."]}, "run_times": {"this_property": ["r²SCAN single point with independent-particle optics (12 atoms, 324 k-points, 162-point k-mesh for the optics, 206 bands, k·p interpolation between the k-points): 4.9 min on 4 vCPUs (Intel Xeon)."]}}